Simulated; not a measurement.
{"formula": "Ni3P", "space_group": "I-4", "property": "surface energy and work function", "of": {"face": "(1 1 0)", "termination": "2 Ni, with NiP at 0.37 Å beneath it as cut"}, "method": {"name": "r²SCAN on a slab", "program": "dft", "known_error": "In our r²SCAN tests, work functions were 0.2 eV too low on average and up to 0.7 (37 faces of 16 crystals), and five elements' mean surface energies within 21% of measurement; compounds' are untested."}, "notes": ["The slab has no spin, so any moment that Ni would take up at the face is left out.", "The surface stress is rough: in our test on one face of a metal, it went from 0.8 to 1.9 N/m with the mesh and the thickness.", "The cut breaks 36.9 Ni–Ni (2.45 to 2.71 Å) and 22.1 Ni–P (2.30 to 2.33 Å) bonds per nm², for the two new faces together.", "The slab is bare and stoichiometric. A learned potential (PET-OMat) chose its cut and starting positions, from which r²SCAN relaxed it. A reconstruction may have been missed, and no other thickness was tried."], "values": {"surface_energy_J_per_m2": 1.44, "work_function_eV": 4.82, "tensile_surface_stress_averaged_over_directions_N_per_m": 1.9, "outer_atoms_move_out_from_slab_middle_A": {"Ni": -0.22}}, "structure": {"cell": {"a": 8.866, "c": 4.328}, "sites": [["Ni", "8g", 0.0327, 0.1344, 0.2264], ["Ni", "8g", 0.0768, 0.6118, 0.0084], ["Ni", "8g", 0.1675, 0.7204, 0.4953], ["P", "8g", 0.0487, 0.2149, 0.7309]], "relaxed_in": "r²SCAN", "starting_structure": "a measured one from the Crystallography Open Database", "slab": {"atoms": 32, "thickness_A": 12.5, "surface_cell": {"a": 4.33, "b": 6.63, "gamma": 71.0}}}, "ground_state": {"method": "r²SCAN", "program": "dft", "energy_above_hull_meV_per_atom": 0, "magnetic_order": "none"}, "run_times": {"this_property": ["The learned potential PET-OMat, first guess at the structure, which DFT may not use (16 atoms): 10 s on 4 vCPUs (Intel Xeon).", "The learned potential PET-OMat, screening and relaxations of candidate slabs, 3 runs (at most 112 atoms): from 87 s (1 face) to 4.3 min (15 faces) on 16 vCPUs, summing to 7.8 min.", "r²SCAN relaxation in a fixed cell, 4 runs (cell with vacuum, 5 steps): from 62 s (32 atoms, 81 k-points) to 5.2 min (96 atoms, 18 k-points) on 16 vCPUs (AMD EPYC), summing to 11 min.", "r²SCAN single point, 8 runs: from 79 s (32 atoms, 169 k-points, cell with vacuum) to 5.9 min (96 atoms, 45 k-points, cell with vacuum) on 16 vCPUs (AMD EPYC), summing to 22 min.", "Together these used 11 vCPU-hours.", "These runs were for 4 cuts of its faces together."]}}